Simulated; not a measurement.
{"material": "amorphous Ge₂₅Te₇₅", "family": "selector and phase-change alloys", "design": {"base": "Te", "second": "Ge", "second_percent": 25, "third": null, "third_percent": 0, "fourth": null, "fourth_percent": 0}, "nominal_atomic_percent": {"Ge": 25.0, "Te": 75.0}, "method": "One cell of this glass, which learned potentials quenched from the melt and DFT then relaxed. One cell's values scatter about the glass's. The melts were cooled under a load, which was chosen to bring six trial glasses near their measured densities. So fast a quench leaves more disorder than a real glass has, and the composition may really crystallise or unmix. The cells were relaxed in r²SCAN+rVV10 at one k-point, without spin, first by VASP and then more tightly by our DFT code, which moved this cell's atoms by up to 0.65 Å. The density, the neighbours, the spectrum and HSE06's levels are our DFT code's, of the cells as it left them. The moduli, the formation energy and any dielectric constant are VASP's, of the cells as VASP had left them. A cell counts as relaxed if no force is over 0.15 eV/Å. A learned potential proposes how the ions follow a strain or a field, and directions in which it slides are pinned. That can leave one cell's modulus a fifth too high. The moduli are Voigt's averages, an upper bound. Neighbours are counted within 0.4 Å of the sum of their covalent radii but not across four-membered rings, and their means are over the atoms. The mean bond length averages each kind of bond's median. The formation energy is from the elements' crystals and molecules, whose runs had their own cutoff and k-meshes, with no correction. The electrons' responses are plain r²SCAN's. The spectrum is our DFT code's, of independent electrons on a 2×2×2 mesh, with the empty bands raised by HSE06's shift. Tauc's line is fitted where α is 100,000 to 400,000 per cm. The index is at 1550 nm, from that spectrum alone. The index leaves out the defects' absorption, below the Tauc gap or under 0.25 eV in r²SCAN. A nearly gapless cell's index can be a fifth from the others'. In plain r²SCAN this cell's gap is 0.26 eV at Γ, but 0.15 eV on the spectrum's mesh, so a gap at Γ overstates its band gap.", "check_against_measurements": {"summary": "Against measurements on chalcogenide films and glasses, this method's mean error, and its root-mean-square error in a change, were: density 3% low and 4% (32 cases, and 1 with no value); Young's modulus 14% low and 20% (32 cases); index 7% high and 11% (18 cases); dielectric constant κ 4% high and 24% (8 cases, and 2 with no value); Tauc gap 22% low and 29% (27 cases). Over amorphous materials of all sorts, they were 1% high and 2% for 50 bond lengths, and 1% high and 13% for 53 coordination numbers. Between like materials the Tauc gap did no better than predicting no change. There were too few cases to judge dielectric constant κ. No formation energy or thermal conductivity was compared. The check didn't have our DFT code's relaxation, spectra and levels, so the errors with those are untested.", "properties": {"density": {"bar": "met", "least_change_taken_as_resolved": "10%"}, "Young's modulus": {"bar": "missed, with an error in a change of 20%, against a bar of 13% and 44% for predicting no change", "least_change_taken_as_resolved": "22%"}, "refractive index": {"bar": "missed, with an error in a change of 11%, against a bar of 3.5% and 22% for predicting no change", "least_change_taken_as_resolved": "13%"}, "mean bond length": {"bar": "missed, with an error in a change of 2.7% among films, against a bar of 2% and 22% for predicting no change", "least_change_taken_as_resolved": "4%"}, "mean coordination number": {"bar": "missed, with an error in a change of 13% (15% among films), against a bar of 10% and 69% for predicting no change", "least_change_taken_as_resolved": "17%"}}, "failed": {"Tauc gap, between like materials": "an error in a change of 29%, against a bar of 9% and 24% for predicting no change"}}, "atoms_in_the_cell": {"Ge": 25, "Te": 75}, "density_g_per_cm3": 5.505, "youngs_modulus_gpa": null, "mean_coordination": 2.6, "mean_bond_length_angstrom": 2.69, "formation_energy_ev_per_atom": 0.068, "refractive_index": 4.334, "tauc_gap_ev": 0.672, "bulk_modulus_gpa": null, "shear_modulus_gpa": null, "hse06_gap_between_levels_at_gamma_ev": 0.422, "failures": ["It gave no response to a field. As VASP had left it, its gap in r²SCAN is under 0.25 eV, which is too narrow for a finite field."], "structure_from_the_learned_potential": {"cubic_cell_side_angstrom": 14.894, "positions_angstrom": {"Ge": [[0.83, 12.048, 0.974], [14.415, 5.207, 5.37], [2.366, 10.942, 9.263], [4.805, 2.507, 12.675], [12.258, 2.64, 7.389], [11.4, 9.894, 5.561], [14.21, 3.191, 11.71], [5.43, 10.017, 11.188], [10.93, 12.218, 8.918], [7.023, 7.34, 9.117], [10.463, 6.065, 6.97], [14.601, 12.635, 7.52], [6.312, 5.158, 0.097], [11.16, 3.613, 4.378], [9.135, 9.88, 11.502], [3.149, 6.054, 7.47], [6.091, 3.513, 7.75], [2.998, 13.777, 6.476], [1.225, 14.832, 9.796], [12.003, 8.66, 13.704], [12.859, 9.897, 10.663], [12.399, 4.989, 14.643], [2.051, 7.59, 4.373], [6.659, 11.887, 2.188], [3.326, 3.923, 3.961]], "Te": [[12.081, 12.433, 6.427], [6.991, 12.223, 8.772], [3.096, 2.389, 10.707], [9.085, 9.236, 4.215], [4.929, 9.819, 8.615], [5.331, 11.761, 4.49], [1.711, 11.28, 6.477], [7.778, 12.294, 5.817], [2.524, 5.652, 13.554], [14.018, 5.564, 12.645], [6.839, 4.202, 5.332], [8.583, 6.325, 0.625], [9.057, 0.592, 3.096], [14.35, 9.44, 12.911], [11.36, 0.395, 14.568], [10.328, 10.607, 14.17], [4.962, 1.132, 7.432], [4.277, 6.737, 0.512], [3.093, 7.262, 11.384], [0.96, 5.702, 2.905], [0.134, 7.887, 6.206], [7.987, 2.991, 9.496], [9.217, 10.125, 8.489], [12.121, 7.276, 0.987], [11.673, 8.517, 7.795], [9.116, 14.231, 9.036], [14.632, 12.474, 10.118], [2.128, 3.895, 6.443], [1.088, 1.529, 12.803], [6.783, 8.035, 2.394], [6.081, 0.426, 11.713], [3.243, 12.982, 0.686], [9.081, 5.54, 9.692], [9.203, 11.983, 2.668], [3.285, 13.071, 12.777], [2.844, 9.647, 3.012], [13.279, 2.165, 5.01], [9.49, 3.269, 2.423], [3.075, 14.468, 3.719], [0.497, 3.681, 9.462], [8.938, 0.054, 6.203], [13.1, 4.907, 8.349], [5.36, 1.775, 4.707], [7.037, 11.96, 11.782], [9.796, 3.113, 6.594], [13.664, 3.495, 1.429], [6.06, 2.878, 1.407], [11.26, 11.894, 11.765], [13.284, 9.341, 3.83], [12.507, 11.755, 2.651], [10.076, 4.429, 13.612], [1.395, 7.5, 8.78], [3.097, 10.252, 12.379], [14.261, 0.612, 0.086], [3.531, 13.398, 9.543], [6.165, 14.084, 0.87], [4.329, 7.393, 5.607], [11.809, 2.152, 11.373], [11.707, 14.892, 2.402], [6.026, 9.97, 0.581], [8.743, 13.761, 14.613], [0.674, 0.165, 7.003], [0.871, 9.431, 1.05], [11.146, 7.775, 11.412], [3.621, 2.333, 0.135], [14.195, 12.798, 13.94], [4.934, 5.36, 9.296], [6.907, 7.979, 11.843], [1.681, 1.92, 3.13], [6.526, 4.447, 12.515], [12.611, 0.705, 9.115], [8.18, 7.1, 5.967], [11.84, 6.094, 4.368], [0.042, 13.037, 3.266], [8.39, 1.157, 12.996]]}}, "structure_relaxed_by_dft": {"cubic_cell_side_angstrom": 15.087, "positions_angstrom": {"Ge": [[0.911, 12.221, 1.045], [14.684, 4.987, 5.386], [2.327, 10.996, 9.627], [4.757, 2.7, 12.95], [12.093, 2.418, 7.307], [12.074, 9.802, 5.797], [14.238, 3.092, 11.65], [5.49, 10.204, 11.28], [11.207, 12.294, 9.155], [6.786, 7.441, 9.119], [10.453, 6.18, 6.796], [14.738, 12.667, 7.716], [6.065, 5.504, 0.24], [11.175, 3.535, 4.237], [9.303, 10.081, 11.669], [3.106, 5.916, 7.816], [6.315, 3.607, 8.025], [3.033, 13.394, 6.836], [1.274, 0.005, 9.7], [12.255, 8.713, 13.891], [13.039, 10.056, 10.922], [12.966, 4.99, 14.588], [2.031, 7.677, 4.681], [6.697, 12.313, 2.092], [3.326, 4.176, 4.089]], "Te": [[12.279, 12.419, 6.611], [7.294, 12.404, 8.901], [2.919, 2.989, 11.106], [9.965, 9.342, 4.31], [4.74, 9.827, 8.804], [5.601, 12.37, 4.525], [1.537, 11.058, 6.858], [8.08, 12.33, 5.73], [2.17, 6.011, 13.935], [14.404, 5.556, 12.414], [6.875, 4.648, 5.742], [8.258, 6.792, 0.883], [9.189, 0.205, 2.885], [14.601, 9.42, 13.077], [11.447, 0.412, 14.611], [10.661, 10.696, 14.481], [5.353, 1.198, 7.743], [4.061, 7.134, 0.514], [3.134, 7.328, 11.654], [1.179, 5.798, 3.074], [0.097, 7.499, 6.484], [8.485, 3.289, 9.534], [9.372, 10.283, 8.708], [12.337, 7.126, 0.843], [11.877, 8.329, 7.945], [9.502, 14.388, 9.057], [14.783, 12.9, 10.302], [2.157, 3.811, 6.597], [1.021, 1.501, 12.719], [6.865, 8.546, 2.456], [6.09, 0.857, 11.642], [3.234, 13.331, 0.711], [9.19, 5.914, 9.51], [9.244, 12.248, 2.309], [3.324, 13.255, 13.035], [2.871, 9.772, 3.371], [13.067, 1.841, 4.94], [9.461, 3.096, 2.389], [3.517, 0.121, 3.895], [0.138, 3.07, 9.228], [9.139, 14.909, 5.86], [13.174, 4.639, 8.24], [5.494, 1.723, 4.945], [7.089, 12.241, 11.749], [9.724, 3.138, 6.429], [13.992, 3.482, 1.265], [5.794, 3.294, 1.649], [11.452, 12.022, 12.092], [13.926, 9.448, 4.015], [12.828, 11.786, 2.89], [10.723, 4.367, 13.454], [1.405, 7.275, 9.323], [3.239, 10.478, 12.642], [14.308, 0.449, 15.069], [3.571, 13.515, 9.617], [6.264, 14.567, 0.836], [4.277, 7.357, 5.969], [11.693, 2.371, 11.67], [11.979, 14.986, 2.191], [5.695, 10.352, 0.701], [8.679, 14.103, 14.577], [0.725, 14.899, 6.855], [1.166, 9.602, 1.18], [11.35, 7.959, 11.559], [3.552, 2.464, 0.24], [14.408, 12.825, 14.192], [5.001, 5.294, 9.612], [7.028, 8.125, 11.739], [1.762, 2.161, 3.133], [6.445, 4.683, 12.911], [12.396, 0.488, 8.999], [8.406, 7.544, 5.738], [12.046, 5.97, 4.41], [0.063, 13.186, 3.338], [8.36, 1.38, 13.108]]}}, "structure_as_vasp_had_left_it": {"cubic_cell_side_angstrom": 15.082, "positions_angstrom": {"Ge": [[1.002, 12.239, 0.923], [14.555, 5.134, 5.401], [2.467, 10.938, 9.288], [4.683, 2.643, 13.033], [12.145, 2.481, 7.466], [11.955, 9.954, 5.677], [14.248, 3.173, 11.717], [5.543, 10.139, 11.138], [11.26, 12.343, 9.083], [6.882, 7.195, 9.147], [10.707, 6.204, 6.977], [14.812, 12.711, 7.625], [6.114, 5.382, 0.261], [11.08, 3.618, 4.501], [9.369, 10.021, 11.557], [3.067, 6.013, 7.695], [6.015, 3.428, 8.113], [3.04, 13.747, 6.532], [1.431, 14.976, 9.734], [12.24, 8.673, 13.805], [13.095, 10.068, 10.861], [12.946, 5.007, 14.68], [2.033, 7.701, 4.522], [6.824, 12.196, 2.139], [3.222, 4.147, 4.049]], "Te": [[12.319, 12.567, 6.529], [7.356, 12.41, 8.808], [2.995, 2.569, 11.01], [9.664, 9.37, 4.434], [4.93, 9.779, 8.617], [5.684, 12.247, 4.552], [1.667, 11.256, 6.581], [8.181, 12.426, 5.727], [2.51, 5.798, 13.729], [14.404, 5.606, 12.555], [6.719, 4.433, 5.853], [8.308, 6.637, 0.98], [9.217, 0.334, 3.011], [14.606, 9.444, 13.074], [11.47, 0.461, 14.685], [10.637, 10.641, 14.411], [4.98, 1.046, 7.606], [4.113, 7.025, 0.538], [3.107, 7.398, 11.536], [0.998, 5.813, 3.01], [0.078, 7.749, 6.34], [7.978, 2.974, 9.804], [9.489, 10.281, 8.622], [12.264, 7.182, 0.836], [12.04, 8.564, 7.892], [9.496, 14.395, 9.101], [14.879, 12.75, 10.217], [2.059, 3.9, 6.559], [0.948, 1.53, 12.858], [6.783, 8.353, 2.498], [5.992, 0.555, 12.174], [3.413, 13.114, 0.44], [9.008, 5.543, 9.938], [9.379, 12.169, 2.345], [3.359, 13.255, 12.699], [2.879, 9.778, 3.211], [13.11, 2.024, 5.054], [9.428, 3.148, 2.566], [3.413, 15.069, 3.824], [0.259, 3.357, 9.356], [9.109, 0.029, 6.007], [13.125, 4.748, 8.364], [5.337, 1.863, 4.892], [7.145, 12.159, 11.687], [9.713, 3.175, 6.725], [13.949, 3.501, 1.395], [5.699, 3.172, 1.658], [11.444, 12.003, 12.027], [13.697, 9.515, 3.796], [12.836, 12.046, 2.833], [10.724, 4.377, 13.522], [1.289, 7.462, 8.981], [3.268, 10.408, 12.46], [14.377, 0.513, 0.11], [3.69, 13.435, 9.478], [6.333, 14.418, 0.835], [4.283, 7.351, 5.8], [11.712, 2.394, 11.695], [12.013, 0.028, 2.295], [5.807, 10.257, 0.721], [8.823, 14.069, 14.661], [0.692, 15.075, 6.953], [1.103, 9.602, 1.05], [11.397, 7.898, 11.44], [3.324, 2.558, 0.272], [14.423, 12.932, 14.151], [4.781, 5.329, 9.635], [7.037, 8.048, 11.706], [1.642, 2.072, 3.179], [6.45, 4.574, 12.885], [12.517, 0.536, 9.124], [8.492, 7.524, 6.121], [11.918, 6.103, 4.442], [0.221, 13.21, 3.257], [8.375, 1.433, 13.33]]}}, "notes_on_the_results": {"why_null": "Values of youngs_modulus_gpa, bulk_modulus_gpa and shear_modulus_gpa that aren't known to be sound are left out."}, "run_times": ["melt and quench on a learned NEP in LAMMPS, and an anneal on PET-MAD-S 1.6, 6 runs (100 atoms): 1,110 to 1,408 s each on 4 vCPUs (AMD EPYC).", "r²SCAN+rVV10 relaxation in our DFT code, 6 runs (100 atoms): 181 to 488 s each on 8 vCPUs (AMD EPYC, Intel Xeon).", "r²SCAN optical spectrum and HSE06 levels in our DFT code, 6 runs (100 atoms): 143 to 482 s each on 16 vCPUs (AMD EPYC, Intel Xeon)."]}